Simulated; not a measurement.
{"formula": "Cr4ZnGaC2", "space_group": "P-6m2", "property": "magnetic ordering temperature, exchange couplings and magnons", "method": {"name": "r²SCAN linear response, with a classical Monte Carlo", "program": "The DFT code and UppASD 6.0.2"}, "notes": ["The spins are turned slightly, with all the electrons free to relax, and the energy is mapped on E = −Σ J e·e over pairs of unit vectors, so a positive J favours parallel spins.", "The model leaves out anisotropy, which can hold a collinear order against a small gain.", "The Curie–Weiss temperature is much rougher than an ordering temperature, and can have the wrong sign where couplings compete.", "A coupling's neighbours are the number of such pairs that an atom of its first site has, on average.", "An element's sites are numbered as they come in the structure.", "The remaining notes are on the crystal's structure and ground state.", "r²SCAN puts the magnetic metals Cr, Fe and Co too low in energy beside many of their compounds, so one that has been made can seem unstable, most of all where that element is among its competing phases.", "r²SCAN can give a metal moments that are too large, or that the real one lacks, and can choose the wrong order."], "caution": "Some of these results are doubtful; see the notes after them.", "structure": {"cell": {"a": 2.955, "c": 12.641}, "sites": [["Cr", "2g", 0, 0, 0.3347], ["Cr", "2h", "1/3", "2/3", 0.1701], ["Zn", "1a", 0, 0, 0], ["Ga", "1d", "1/3", "2/3", 0.5], ["C", "2i", "2/3", "1/3", 0.2526]], "relaxed_in": "r²SCAN", "starting_structure": "a calculated one, made by putting other elements into a structure from the Materials Project or the Crystallography Open Database and relaxing it with the learned potential PET-OMat"}, "values": {"curie_temperature_K": null, "mean_field_temperature_K": null, "curie_weiss_temperature_K": -544, "model_keeps_the_order": false, "magnon_bandwidth_meV": null, "mean_spins_with_what_they_induce_μB": {"Cr1": 1.95, "Cr2": 2.18}, "chief_couplings": [{"pair": "Cr1–Cr2", "distance_Å": 2.69, "neighbours": 3, "spins": "opposed", "J_meV": -25.6}, {"pair": "Cr1–Cr2", "distance_Å": 4.0, "neighbours": 3, "spins": "opposed", "J_meV": -29.9}, {"pair": "Cr1–Cr1", "distance_Å": 2.95, "neighbours": 6, "spins": "parallel", "J_meV": 12.3}, {"pair": "Cr1–Cr1", "distance_Å": 4.18, "neighbours": 1, "spins": "parallel", "J_meV": 114.4}, {"pair": "Cr1–Cr1", "distance_Å": 5.91, "neighbours": 6, "spins": "parallel", "J_meV": -12.8}, {"pair": "Cr2–Cr2", "distance_Å": 2.95, "neighbours": 6, "spins": "parallel", "J_meV": 8.4}, {"pair": "Cr2–Cr2", "distance_Å": 4.3, "neighbours": 1, "spins": "parallel", "J_meV": -31.2}, {"pair": "Cr2–Cr2", "distance_Å": 5.91, "neighbours": 6, "spins": "parallel", "J_meV": -17.5}]}, "ground_state": {"method": "r²SCAN", "program": "dft", "energy_above_hull_meV_per_atom": 39, "magnetic_order": "ferrimagnetic", "kind_of_order_is_decided_in_this_method": false}, "notes_on_the_results": {"notes": ["In this calculation it is a metal.", "All of one atom's couplings add up to: Cr1 +258, Cr2 +144 meV. In such a sum each counts as positive where it favours this order. The model fades them out between 12 and 24 Å, and each sum is of the faded ones, though the chief couplings are given whole. Couplings that aren't listed change these sums markedly. In the model, parallel spins lie 168 meV per spin above this order, with the structure held.", "Cooled in UppASD, the model ends in another collinear order, 1.5 meV per spin below this order. That gain is 1.5% of the cooled state's energy. In that state the Cr2–Cr2 pairs at 4.30 Å that are parallel in this order have a mean cosine of −1.00, and the Cr2–Cr2 pairs at 7.31 Å that are parallel in this order have a mean cosine of −1.00.", "In a classical Monte Carlo (UppASD) the cooled state orders at 362 K, against 822 K in mean field. Since that state isn't the collinear order that was calculated, neither of its temperatures is given as a value. Couplings from small turns may not hold so far from the calculated order, so they suggest only that turning some spins would lower it. In a ferrimagnet the Curie–Weiss temperature describes only the susceptibility far above the transition, and says little about the transition itself.", "The response is on a k-mesh of 1,156 points, with a smearing of 0.1 eV.", "A metal's distant couplings converge slowly. In our test on 142 metals of up to 16 atoms, by the force theorem, a k-mesh 1.5 times as fine, with the couplings faded out by 36 Å, changed the mean-field temperature by a median 1%. It changed those stiffnesses and magnon speeds that we would give as values by a median 3%, and one in ten by over 14%, and it reversed the order's stability against small turns in 9 of the metals.", "The remaining notes are on the crystal's structure and ground state.", "The magnetic order is undecided, since the lowest states are too close to rank with confidence."]}, "run_times": {"this_property": ["r²SCAN single point (8 atoms, 243 k-points, spin-polarised, light settings): 10 s on 4 vCPUs (AMD EPYC).", "r²SCAN single point with exchange couplings (8 atoms, 1,156 k-points, spin-polarised): 8.6 min on 8 vCPUs (Intel Xeon).", "UppASD, classical Heisenberg Monte Carlo temperature scan with the model's ground state (4 spins and 4,812 couplings per cell, supercells of some thousands of spins): 15 min on 4 vCPUs (AMD EPYC).", "Together these used 2.1 vCPU-hours."]}}